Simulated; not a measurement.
{"formula": "Zr4Ir3", "space_group": "R-3m", "property": "electric field gradients and quadrupole couplings", "method": {"name": "r²SCAN", "program": "dft", "known_error": "These runs use's own PAW data, which differ from the ground state's."}, "notes": ["The gradients are for atoms at rest. Vzz is the tensor's principal value of largest size. A coupling is the size of eQVzz/h, for the isotope's tabulated quadrupole moment Q (Stone, IAEA, INDC(NDS)-0833, 2021). A site's number counts its element's sites in the structure's order.", "Spin–orbit coupling is left out, which can move the gradients at and beside Ir. In our tests it moved some heavy elements' by next to nothing, and Bi's in Bi₂Se₃ by over half."], "caution": "Some of these results are doubtful; see the notes after them.", "structure": {"cell": {"a": 4.604, "c": 22.404}, "sites": [["Zr", "6c", 0, 0, 0.1278], ["Zr", "6c", 0, 0, 0.3785], ["Ir", "3a", 0, 0, 0], ["Ir", "6c", 0, 0, 0.2514]], "relaxed_in": "r²SCAN", "starting_structure": "a calculated one from the Alexandria database"}, "values": {"sites": {"Zr1": {"Vzz_1e21_V_per_m2": -8.76, "asymmetry": 0.0, "isotope": "91Zr", "quadrupole_coupling_size_MHz": 37.3, "highest_NQR_line_MHz": 11.2}, "Zr2": {"Vzz_1e21_V_per_m2": 8.48, "asymmetry": 0.0, "isotope": "91Zr", "quadrupole_coupling_size_MHz": 36.1, "highest_NQR_line_MHz": 10.8}, "Ir1": {"Vzz_1e21_V_per_m2": -0.38, "asymmetry": 0.0, "Vzz_axis": "along c (towards a neighbouring Zr)", "isotope": "191Ir", "quadrupole_coupling_size_MHz": 7.52, "highest_NQR_line_MHz": 3.76}, "Ir2": {"Vzz_1e21_V_per_m2": 1.74, "asymmetry": 0.0, "Vzz_axis": "along c (towards a neighbouring Zr)", "isotope": "191Ir", "quadrupole_coupling_size_MHz": 34.3, "highest_NQR_line_MHz": 17.2}}}, "ground_state": {"method": "r²SCAN", "program": "dft", "energy_above_hull_meV_per_atom": 66, "magnetic_order": "none"}, "notes_on_the_results": {"notes": ["By Löwdin's projections in the DFT code, Ir1's d orbitals hold 7.99 electrons, and dxy + dx²−y² − (dxz + dyz)/2 − dz² is 0.00, with z along the axis of Vzz; Ir2's d orbitals hold 7.96 electrons, and dxy + dx²−y² − (dxz + dyz)/2 − dz² is +0.02, with z along the axis of Vzz. These counts move charge from anions to cations, so they compare only between sites with like neighbours, and to about 0.03 electron. A positive imbalance makes Vzz more positive, but uneven p orbitals, which aren't counted, often outweigh it.", "The gradient at Ir1 and Ir2 is less sure than the known error says.", "At Zr1 and Zr2, a coarser mesh of k-points may change the gradient by up to a quarter, or by 0.04 × 10²¹ V/m² where it is small."]}, "run_times": {"this_property": ["r²SCAN single point with electric field gradients (7 atoms, 2,916 k-points): 5.4 min on 4 vCPUs (Intel Xeon).", "r²SCAN single point with electric field gradients on a coarser k-mesh as a check (7 atoms, 1,372 k-points): 33 s on 4 vCPUs (Intel Xeon).", "r²SCAN single point (7 atoms, 864 k-points): 19 s on 4 vCPUs (AMD EPYC).", "Together these used 25 vCPU-minutes."]}}